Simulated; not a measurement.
{"property": "adsorption energy", "adsorbate": "SiH2Cl2", "adsorbate_name": "dichlorosilane", "adsorbate_formula": "H2Cl2Si", "surface": "Ru(0001), with a quarter layer of O in hcp hollows (2×2)", "series": ["Adsorption of the chlorosilanes on Ru(0001), with a quarter layer of O in hcp hollows (2×2), changing the number of Cl", "Adsorption of the disubstituted silanes, SiH2X2, on Ru(0001), with a quarter layer of O in hcp hollows (2×2), changing the group X", "Adsorption of SiH2Cl2 on metals with adsorbed O, changing the metal, with its usual cover of O", "Adsorption of SiH2Cl2 on the metals, nitrides and oxides that meet in selective deposition, changing the surface", "Adsorption of SiH2Cl2 on Ru(0001), changing how the surface is ended"], "definition": "The energy of the slab with one adsorbate, less those of the relaxed clean slab and the free adsorbate, so that a negative one means binding. It has no zero-point, thermal or spin–orbit term.", "method": "Plane-wave PAW DFT, with a dipole correction and Gaussian smearing of 0.2 eV, extrapolated to none. r²SCAN+rVV10 relaxed the slabs at a cutoff of 570 eV with a shifted 2×2 mesh, and their energies are single points with a shifted 3×3 mesh. rev-vdW-DF2 and vdW-DF2 each relaxed the lowest structure and its references again, with no search of its own (so a looser form may be lower in it) and with the slab scaled to its own lattice, at 510 eV (570 for vdW-DF2). The free adsorbate is in a box, at Γ with 0.01 eV of smearing. The DFT code's cutoffs are the middle of a smooth edge, and its single points have its search for lower electronic states. The slab's runs have no spin.", "slab": "The slab was cut from the bulk crystal, with 4 atomic layers. The lowest 2 are held at the bulk's places. Its cell has 64 Ru and 4 O, and one adsorbate on one side, which is 0.99 per nm².", "search": "The learned potential PET-MAD with D3 and another learned potential proposed poses from 208 starts and 48 further moves. DFT took a few steps in 11 trials, and went on to relax 6. The search was for the whole molecule, and didn't look for its reactions, whose products may lie much lower. Starts were put in contact, so a barrier may lie between the gas and a structure here.", "known_errors": "This sort of face wasn't checked against measurements. On others r²SCAN+rVV10 mostly bound small adsorbates too strongly, with mean errors of 23% for atoms, radicals and CO on bare metals, 31% for other molecules there and 41% on bare conducting compounds. Against the RPA on its own structures, on Cu, Ru, Mo and TiN, r²SCAN+rVV10 bound molecules more strongly by 0.42 eV on average (44%, in 38 cases), and atoms and radicals by 0.45 eV (12%, in 17). rev-vdW-DF2 did so by 21% and 13%. In 70 random cases, two searches that were at least as thorough as this one differed by over 0.05 eV in five (by up to 1.2 eV, or about 50%), and in a sixth only one of them found a minimum with the molecule whole. So a lower structure is missed in a few per cent or more. In 25 cases, 1.3 to 2 times the area moved the energy by 0.02 eV on average (1%), and 0.19 at most. On ten metallic faces two more held layers moved CO's and O's energies by 0.06 eV on average (2%), and by 0.13 at most.", "adsorption_energy_eV": {"r²SCAN+rVV10": -0.83, "rev-vdW-DF2": -0.69, "vdW-DF2": -0.47}, "agreement": "The 3 functionals agree on the sign. They span 0.36 eV, or 43% of r²SCAN+rVV10's value.", "lower_product_from_another_start": {"about": "So in r²SCAN+rVV10 the whole adsorbate is at best metastable. The barrier to this wasn't calculated and may be high, and other products may lie lower.", "binding": "It is split into ClHSi (bonded to the surface's O and Ru), H (bonded to the surface's Ru) and Cl (bonded to the surface's Ru). Within the adsorbate 1 Si–H and 1 Si–Cl bonds opened. Within the slab 1 Ru–O bond opened.", "energy_from_the_same_zero_eV": {"r²SCAN+rVV10": -2.71, "rev-vdW-DF2": -2.42, "vdW-DF2": -1.17}}, "log10_of_the_desorption_rate_per_s": {"about": "Only an estimate, which takes the binding energy for the barrier. Its prefactor of 1e16 per second is assumed, and could be off by two or three powers of ten. Each 0.1 eV of error in the energy is about another, and r²SCAN+rVV10 mostly binds too strongly, so the true rate is probably higher, and may lie outside the range. A reaction may come first.", "150 °C": {"r²SCAN+rVV10": 6, "range_over_the_functionals": [6, 10]}, "300 °C": {"r²SCAN+rVV10": 9, "range_over_the_functionals": [9, 12]}}, "in_r²SCAN+rVV10": {"geometry": {"about": "A bond here is a distance within 0.4 Å of the sum of two covalent radii, or 0.3 Å with H.", "binding": "1 of its Cl is bonded to 1 Ru of the surface.", "bonds_to_the_surface": {"adsorbate Cl (which had bonds to 1 Si) to surface Ru": {"ang": [2.56], "bond_index_ICOBI": [0.21]}}, "height_of_its_lowest_Cl_over_the_outermost_O_ang": 1.39, "its_most_changed_bonds_free_and_adsorbed_ang": {"Si–Cl": [[2.04, 2.104], [2.04, 2.038]], "Si–H": [[1.473, 1.469], [1.473, 1.469]]}, "largest_move_in_the_slab_but_for_H_ang": {"Ru": 0.05}, "shortest_distance_to_its_periodic_images_ang": 7.94}, "parts_of_the_energy_eV": {"straining_the_slab": 0.03, "straining_the_adsorbate": 0.06, "joining_the_two_in_those_shapes": -0.92}, "rVV10's_term_within_the_whole_eV": -0.38, "bader_charges_e": {"net_on_the_adsorbate's_atoms": 0.04, "at_its_closest_bonds_before_and_after": {"adsorbate Cl (which had bonds to 1 Si)": [-0.78, -0.73], "surface Ru": [-0.01, 0.06]}}, "dipole_of_the_free_adsorbate_debye": 1.12, "work_function_clean_and_covered_eV": [5.29, 4.93], "d_band_centre_of_the_clean_site_from_the_fermi_level_eV": {"Ru": -1.64}, "vibrations": {"about": "Harmonic and unscaled. The slab is fixed but for atoms bonded to the adsorbate (unless 6.5 or more times as heavy as their partner), so some modes are partly the slab's. The zero-point change is with all of it fixed. The adsorbed list has only modes with over 12% of their kinetic energy on the adsorbate. Modes against the surface are rough, and those under 100 cm⁻¹ aren't listed.", "free_per_cm": [2277, 2264, 956, 874, 713, 596, 584, 522, 186], "adsorbed_per_cm": [2308, 2280, 894, 818, 684, 578, 558, 469, 227, 186], "change_of_zero_point_energy_on_adsorption_eV": 0.01}, "other_relaxed_structures": [{"binding": "1 of its Cl is bonded to 1 Ru of the surface.", "closest_bonds": ["adsorbate Cl (which had bonds to 1 Si) to surface Ru, 2.58 Å"], "energy_from_the_same_zero_eV": -0.8}], "structure": {"about": "In Å, from the slab's nearest atom, with z along the outward normal.", "cell_ang": [[10.788, 0.0, 0.0], [-5.394, 9.343, 0.0], [0.0, 0.0, 28.0]], "adsorbate": ["Si -1.16 2.46 2.28", "H -1.17 3.87 1.88", "H 0.05 1.71 1.91", "Cl -2.81 1.52 1.39", "Cl -1.49 2.30 4.29"], "nearest_atoms_of_the_slab": ["O 0.00 0.00 0.00", "O -2.71 4.69 0.00", "Ru -2.70 1.58 -1.17", "Ru -1.26 3.87 -1.13", "Ru 0.01 1.66 -1.13", "O -5.39 0.01 0.00", "Ru -5.41 1.66 -1.13", "Ru -3.97 -0.82 -1.13", "Ru -4.13 3.88 -1.13", "Ru -1.42 -0.82 -1.13", "Ru 1.27 3.87 -1.13"]}}, "as_the_other_functionals_relaxed_it": {"rev-vdW-DF2": {"lattice_longer_by_percent": 0.5, "bond_from_its_Cl_to_Ru_ang": 2.56}, "vdW-DF2": {"lattice_longer_by_percent": 3.6, "bond_from_its_Cl_to_Ru_ang": 2.86}}, "orbital_levels_from_the_vacuum_eV": {"about": "An empty level within 1.2 eV of the vacuum is left out.", "r²SCAN+rVV10": {"free_adsorbate": {"highest_filled": -8.08}}}, "runs_below": "They are those on the slab with its adsorbate, and any that ran out of memory. The references' had like inputs, and are left out with their warnings. The first steps were stopped after six on purpose, which the DFT code can call a failure.", "run_times": ["relaxations with a learned potential, and not DFT (73 atoms): 21 s on one shared H100.", "search for poses with the learned potential PET-MAD-S 1.6.0 and D3 (73 atoms): 1,154 s on 16 vCPUs (AMD EPYC).", "r²SCAN+rVV10 first steps from several poses in the DFT code, 4 runs (73 atoms): 254 to 1,123 s each on 8 vCPUs (AMD EPYC, Intel Xeon).", "r²SCAN+rVV10 relaxation, 4 runs (73 atoms): 92 to 505 s each on 8 vCPUs (AMD EPYC).", "r²SCAN+rVV10 forces at displaced structures, for vibrations, in the DFT code (73 atoms): 3,084 s on 8 vCPUs (AMD EPYC).", "r²SCAN+rVV10 single point, 5 runs (73 atoms): 382 to 822 s each on 8 vCPUs (AMD EPYC).", "rev-vdW-DF2 relaxation, 2 runs (73 atoms): 176 to 180 s each on 8 vCPUs (AMD EPYC).", "rev-vdW-DF2 single point, 2 runs (73 atoms): 98 to 128 s each on 8 vCPUs (AMD EPYC).", "vdW-DF2 relaxation, 2 runs (73 atoms): 316 to 349 s each on 8 vCPUs (AMD EPYC).", "vdW-DF2 single point, 2 runs (73 atoms): 104 to 191 s each on 8 vCPUs (AMD EPYC)."]}